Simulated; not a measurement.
{"formula": "Pb3Se2I2", "space_group": "C2/m", "property": "Bader charges", "method": {"name": "r²SCAN+rVV10, with Bader's analysis of the density", "program": "our DFT code", "known_error": "In our tests on over 100 crystals, our DFT code's and VASP's mean charges of an element differed by 0.01 e in the median, and by about 0.3 e at most, in perchlorates, where our DFT code's match a calculation with all the electrons."}, "notes": ["A Bader charge is not an oxidation state: in a salt it's usually smaller, and in an alloy it also counts how the atoms share the space.", "Our own script averages the atoms' charges, and gives any maximum of the density on a bond between two like atoms of a non-metal or metalloid to those atoms.", "The values leave out spin–orbit coupling.", "The remaining notes are on the crystal's structure and ground state.", "Without spin–orbit coupling, the gap in r²SCAN+rVV10 of a compound of Pb, Bi or Po can be far wider than the real one, as it is in PbTe and Bi₂Te₃.", "With spin–orbit coupling a gap in r²SCAN+rVV10 is usually too narrow, so it needn't be nearer the real one than the gap without."], "structure": {"cell": {"a": 14.441, "b": 4.365, "c": 8.04, "beta": 98.47}, "sites": [["Pb", "2a", 0, 0, 0], ["Pb", "4i", 0.245, 0, 0.7765], ["Se", "4i", 0.3691, 0, 0.0952], ["I", "4i", 0.1147, 0, 0.376]], "relaxed_in": "r²SCAN+rVV10", "starting_structure": "a calculated one from the Alexandria database"}, "values": {"mean_charges_e": {"Pb": 0.97, "Se": -0.92, "I": -0.53}, "mean_basin_volumes_Å3": {"Pb": 26.7, "Se": 35.3, "I": 49.0}}, "ground_state": {"method": "r²SCAN+rVV10", "program": "our DFT code", "energy_above_hull_meV_per_atom": 26, "magnetic_order": "none"}, "run_times": {"this_property": ["Our DFT code, r²SCAN+rVV10 single point with Bader charges (7 atoms, 160 k-points): 33 s on 4 vCPUs (Intel Xeon)."]}}